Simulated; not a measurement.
{"formula": "La4MgTi3O12", "space_group": "P-1", "property": "band gap", "method": {"name": "HSE06, without phonons or spin–orbit coupling", "program": "dft", "known_error": "In our tests on seven magnetic oxides of Ti or V, HSE06's gap was 0.9 to 2.2 eV wider than the measured one."}, "notes": ["The least direct gap is taken within one spin.", "HSE06 can hold up moments and open a false gap in a compound that is really a metal, as many with one d electron or a mixed valence are.", "Coordinates of k are in the reciprocal axes of the conventional cell.", "The remaining notes are on the crystal's structure and ground state.", "r²SCAN+U can choose the wrong magnetic order, or give one to a crystal that really has none.", "A U can give moments to a compound with one d electron that really has none, as it does the metal SrVO₃, and VO₂, whose ions really pair."], "caution": "The crystal's structure or ground state is in some doubt; see the notes after the results.", "values": {"band_gap_eV": 1.5, "gap_type": "indirect", "valence_top_at": "zone-boundary point k = (0.5, 0.5, 0.5)", "conduction_bottom_at": "Γ", "least_direct_gap_eV": 1.6, "least_direct_gap_at": "zone-boundary point k = (0.5, 0.5, 0.5)", "sizes_of_the_largest_moments_within_atomic_spheres_μB": {"Ti": 0.65}}, "structure": {"cell": {"a": 5.6, "b": 5.631, "c": 7.894, "alpha": 89.15, "beta": 90, "gamma": 89.62}, "sites": [["La", "2i", 0.0107, 0.4543, 0.2476], ["La", "2i", 0.496, 0.9628, 0.2489], ["Mg", "1a", 0, 0, 0], ["Ti", "1b", 0, 0, 0.5], ["Ti", "1e", 0.5, 0.5, 0], ["Ti", "1h", 0.5, 0.5, 0.5], ["O", "2i", 0.0812, 0.9836, 0.7463], ["O", "2i", 0.2243, 0.7058, 0.0419], ["O", "2i", 0.2115, 0.6989, 0.4575], ["O", "2i", 0.2952, 0.204, 0.4574], ["O", "2i", 0.2929, 0.2215, 0.0432], ["O", "2i", 0.4191, 0.4868, 0.7569]], "relaxed_in": "r²SCAN+U (U = 1.4 eV on Ti)", "starting_structure": "a calculated one from the Materials Project"}, "ground_state": {"method": "r²SCAN+U", "program": "dft", "energy_above_hull_meV_per_atom": 2, "band_gap_eV": 0.76, "magnetic_order": "ferromagnetic", "kind_of_order_is_decided_in_this_method": false}, "notes_on_the_results": {"notes": ["Both edges belong to the majority spin.", "The remaining notes are on the crystal's structure and ground state.", "Learned potentials relaxed some other structures of this formula and put them higher, and DFT didn't calculate them, so one may still be lower.", "The magnetic order is undecided, since the lowest states are too close to rank with confidence.", "The gap depends on the order: in r²SCAN+U and on the same k-points, another state, with opposed spins and no net moment, has a gap that is 0.09 eV wider."]}, "run_times": {"this_property": ["HSE06 single point with band energies (20 atoms, 36 k-points, bands at 7 k-points, spin-polarised): 1.9 min on 16 vCPUs (AMD EPYC)."]}}